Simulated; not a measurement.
{"formula": "Ba6MgZn2", "space_group": "Immm", "property": "relaxed structure and formation energy", "method": {"name": "r²SCAN", "program": "dft", "known_error": "On alloys and other crystals with few anions or none in our tests, it missed measured formation enthalpies by 0.05 eV per atom and volumes by 1.5% on average. Its competing phases and elements may have used any of our builds. Put on one zero, their energies agreed within 0.13 meV per atom in nine of ten, but about one magnetic run in fifty ended in another state."}, "notes": ["A learned potential took the relaxation's first steps, and DFT finished it. No distortion of lower symmetry was looked for, except any that an order of spins or orbitals brings, so the crystal may be unstable against one.", "The hull is built from a list of measured and predicted phases of these elements, in the same method. Most of those were relaxed by a learned potential and then loosely by DFT, which in a few left the potential's cell as it was.", "The states at the Fermi level are averaged over about 0.1 eV.", "A label such as Ba1 counts that element's sites, in the structure's order.", "The formation energy is relative to bcc Ba, hcp Mg and hcp Zn.", "Our list of phases has no other structure of this formula, so none was compared.", "r²SCAN can give a metal moments that are too large, or that the real one lacks, and can choose the wrong order."], "structure": {"cell": {"a": 11.461, "b": 11.894, "c": 12.266}, "sites": [["Ba", "8l", 0, 0.184, 0.2431], ["Ba", "8m", 0.3201, 0, 0.3314], ["Ba", "8n", 0.2798, 0.1759, 0], ["Mg", "2a", 0, 0, 0], ["Mg", "2c", 0.5, 0.5, 0], ["Zn", "4g", 0, 0.3248, 0], ["Zn", "4j", 0.5, 0, 0.1045]], "relaxed_in": "r²SCAN", "before_relaxation": {"source": "a calculated one from the Alexandria database", "space_group": "Immm", "cell": {"a": 11.475, "b": 11.811, "c": 12.185}, "sites": [["Ba", "8l", 0, 0.1877, 0.248], ["Ba", "8m", 0.3128, 0, 0.3302], ["Ba", "8n", 0.2734, 0.1776, 0], ["Mg", "2a", 0, 0, 0], ["Mg", "2c", 0.5, 0.5, 0], ["Zn", "4g", 0, 0.3324, 0], ["Zn", "4j", 0.5, 0, 0.1071]]}}, "values": {"formation_energy_eV_per_atom": -0.089, "energy_above_hull_meV_per_atom": 27, "cohesive_energy_eV_per_atom": 1.96, "band_gap_eV": 0.0, "states_at_fermi_level_per_eV_per_atom": 0.79, "unenhanced_sommerfeld_coefficient_mJ_per_K2_per_mol_of_atoms": 1.86, "density_g_per_cm3": 3.89, "volume_Å3_per_atom": 46.44, "magnetic_order": "ferromagnetic", "kind_of_order_is_decided_in_this_method": true, "net_moment_μB_per_formula_unit": 0.53, "dimensions_of_bonding": 3, "is_polar": false, "nearest_neighbours_Å": {"Zn–Zn": 2.56, "Ba–Zn": 3.42, "Ba–Mg": 3.7}, "neighbours": {"Ba1": "2 Zn at 3.42 and 4.20 Å, 2 Mg at 3.70 and 3.84 Å and 9 Ba (2 at 4.37, 5 at 4.38 and 2 at 4.41 Å)", "Ba2": "3 Zn (1 at 3.46 and 2 at 3.59 Å), 10 Ba at 4.12 to 4.59 Å and 1 Mg at 4.21 Å", "Ba3": "3 Zn (2 at 3.52 and 1 at 3.66 Å), 1 Mg at 3.83 Å and 9 Ba at 4.18 to 4.59 Å", "Mg1": "8 Ba (4 at 3.70 and 4 at 3.83 Å)", "Mg2": "8 Ba (4 at 3.84 and 4 at 4.21 Å)", "Zn1": "8 Ba (2 at 3.42, 4 at 3.59 and 2 at 3.66 Å)", "Zn2": "1 Zn at 2.56 Å and 8 Ba (2 at 3.46, 4 at 3.52 and 2 at 4.20 Å)"}, "shortest_distances_of_other_pairs_Å": {"Mg–Zn": 3.86}, "lowest_mixture_of_other_formulas": [{"formula": "Ba2Zn", "space_group": "I4/mmm", "share_of_atoms": 0.667, "formation_energy_eV_per_atom": -0.149, "structure_is_from": "the Materials Project"}, {"formula": "BaMg2", "space_group": "P6_3/mmc", "share_of_atoms": 0.167, "formation_energy_eV_per_atom": -0.097, "structure_is_from": "the Materials Project"}, {"formula": "Ba", "share_of_atoms": 0.167}], "energy_above_that_mixture_meV_per_atom": 27}, "run_times": {"relaxation_and_ground_state": ["The learned potential PET-MAD, first guess at the structure, which DFT may not use (18 atoms): 11 s on 4 vCPUs (Intel Xeon).", "r²SCAN single point, 2 runs (18 atoms): 32 s (45 k-points, light settings) and 2.6 min (16 k-points, spin-polarised) on 4 vCPUs (Intel Xeon).", "r²SCAN single point, 11 runs (spin-polarised, light settings): from 56 s (18 atoms, 45 k-points) to 9.9 min (72 atoms, 16 k-points) on 16 vCPUs (Intel Xeon), summing to 30 min.", "r²SCAN relaxation, 8 runs (spin-polarised): from 2.0 min (18 atoms, 108 k-points, 2 steps) to 1.9 h (72 atoms, 16 k-points, 16 steps) on 16 vCPUs, summing to 2.5 h.", "r²SCAN single point with band energies (18 atoms, 108 k-points, bands at 51 k-points, spin-polarised): 4.2 min on 16 vCPUs (Intel Xeon).", "Together these used 49 vCPU-hours."]}}